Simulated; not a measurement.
{"material": "amorphous Ta₀.₈Sc₀.₂O₂.₃ on 4H-SiC", "family": "amorphous insulators on GaN and silicon carbide", "design": {"channel": "4H-SiC", "host": "Ta", "guest": "Sc", "share": 0.2, "nitrogen": 0}, "what": "one periodic stack of amorphous Ta₀.₈Sc₀.₂O₂.₃ and 4H-SiC(0001), with two interfaces", "formula": "Sc6Ta24C120H24O81Si120", "method": "Quenched from the melt with the learned potential PET-MAD, and partly relaxed in r²SCAN with the channel's inner planes held. The barriers use this stack's line-up, HSE06 edges for the channel, and dielectric-dependent PBE0 edges for the vibrating glass. The channel is two mirrored halves, whose backs are capped with hydrogen and face each other across a gap.", "check_against_measurements": {"summary": "Barriers for holes were compared with 18 photoemission values from three groups, mostly of simple oxides on GaN. A change of insulator within one group's values was 0.63 eV off, against 1.03 eV for predicting no change, but among the metal oxides alone it was hardly better than predicting no change. Barriers for electrons failed the same check (1.6 eV off, no better than no change), and oxynitrides, the interface's own dipole and the other properties are unchecked.", "properties": {"barrier for holes": {"bar": "missed, with an error in a change of 0.63 eV, where 0.5 was allowed and predicting no change gives 1.03", "least_change_taken_as_resolved": "0.65 eV"}}, "failed": {"barrier for electrons": "an error in a change of 1.63 eV, against a bar of 0.50 and 1.60 for predicting no change"}}, "known_limit": "Against 12 measured cases on GaN and SiC, ten of this method's conduction edges were within about 0.8 eV, as often high as low. MgO's was about 3 eV too low, and that of an oxide of Al and Ti 1.5 eV too high. So a change in the barrier for electrons between insulators was no better than predicting none.", "caveats": ["By our own rule, a cell is partly crystallised if its cations' strongest Bragg peak is over half a perfect crystal's. Glassy ones have 0.15 to 0.4 of it, and some lie between.", "The hybrid's gaps of these glasses can miss those of real films by about 2 eV either way. Silica's is 9.9 eV against a measured 8.9 (Afanas'ev and Stesmans, 2000), and MgO's barriers on GaN are 2.3 eV for holes and 0.1 for electrons, against a measured 1.2 and 2.8 (Supardan and colleagues, 2019)."], "quench_ps": 13.8, "partly_crystallised": false, "strongest_bragg_peak_of_the_cations": 0.231, "barriers_ev": {"electrons": 0.199, "holes": 2.383}, "r2scan_gap_at_one_k_point_ev": 2.44, "largest_force_left_ev_angstrom": 0.106, "structure_from_learned_potential": {"lattice_angstrom": [[9.228, 5.328, 0.0], [-9.228, 5.328, 0.0], [0.0, 0.0, 46.334]], "sites_fractional": [["Si", 0.0027, 0.5053, 0.5905], ["Si", 0.1655, 0.836, 0.5905], ["Si", 0.0018, 0.0087, 0.5913], ["Si", 0.1694, 0.3335, 0.5923], ["Si", 0.3358, 0.6725, 0.5897], ["Si", 0.3353, 0.1702, 0.5929], ["Si", 0.5004, 0.5036, 0.5915], ["Si", 0.6683, 0.8408, 0.59], ["Si", 0.5006, 0.0086, 0.5938], ["Si", 0.672, 0.3366, 0.5924], ["Si", 0.8374, 0.6748, 0.5912], ["Si", 0.8335, 0.172, 0.5902], ["C", 0.1681, 0.6699, 0.5772], ["C", 0.3333, 0.0031, 0.5785], ["C", 0.1699, 0.1702, 0.5778], ["C", 0.3336, 0.5019, 0.578], ["C", 0.502, 0.8411, 0.5778], ["C", 0.5039, 0.3377, 0.5792], ["C", 0.668, 0.671, 0.5782], ["C", 0.8344, 0.0052, 0.5774], ["C", 0.667, 0.1706, 0.5775], ["C", 0.835, 0.5053, 0.5781], ["C", 0.0006, 0.8403, 0.5774], ["C", 0.0041, 0.338, 0.5782], ["Si", 0.1668, 0.667, 0.5367], ["Si", 0.3335, 0.0008, 0.5377], ["Si", 0.1674, 0.167, 0.5373], ["Si", 0.333, 0.4996, 0.5372], ["Si", 0.5005, 0.8355, 0.5372], ["Si", 0.5007, 0.3339, 0.5378], ["Si", 0.6668, 0.667, 0.5372], ["Si", 0.8333, 0.0007, 0.5368], ["Si", 0.6661, 0.167, 0.5372], ["Si", 0.8331, 0.5005, 0.5372], ["Si", 0.0002, 0.8349, 0.537], ["Si", 0.0011, 0.3342, 0.5372], ["C", 0.1667, 0.5, 0.5236], ["C", 0.3333, 0.8333, 0.5236], ["C", 0.1667, 1.0, 0.5236], ["C", 0.3333, 0.3333, 0.5236], ["C", 0.5, 0.6667, 0.5236], ["C", 0.5, 0.1667, 0.5236], ["C", 0.6667, 0.5, 0.5236], ["C", 0.8333, 0.8333, 0.5236], ["C", 0.6667, 1.0, 0.5236], ["C", 0.8333, 0.3333, 0.5236], ["C", 0.0, 0.6667, 0.5236], ["C", 0.0, 0.1667, 0.5236], ["Si", 0.1667, 0.5, 0.4828], ["Si", 0.3333, 0.8333, 0.4828], ["Si", 0.1667, 1.0, 0.4828], ["Si", 0.3333, 0.3333, 0.4828], ["Si", 0.5, 0.6667, 0.4828], ["Si", 0.5, 0.1667, 0.4828], ["Si", 0.6667, 0.5, 0.4828], ["Si", 0.8333, 0.8333, 0.4828], ["Si", 0.6667, 1.0, 0.4828], ["Si", 0.8333, 0.3333, 0.4828], ["Si", 0.0, 0.6667, 0.4828], ["Si", 0.0, 0.1667, 0.4828], ["C", 0.1667, 0.6667, 0.4692], ["C", 0.3333, 0.0, 0.4692], ["C", 0.1667, 0.1667, 0.4692], ["C", 0.3333, 0.5, 0.4692], ["C", 0.5, 0.8333, 0.4692], ["C", 0.5, 0.3333, 0.4692], ["C", 0.6667, 0.6667, 0.4692], ["C", 0.8333, 0.0, 0.4692], ["C", 0.6667, 0.1667, 0.4692], ["C", 0.8333, 0.5, 0.4692], ["C", 0.0, 0.8333, 0.4692], ["C", 0.0, 0.3333, 0.4692], ["Si", 0.1667, 0.6667, 0.4284], ["Si", 0.3333, 0.0, 0.4284], ["Si", 0.1667, 0.1667, 0.4284], ["Si", 0.3333, 0.5, 0.4284], ["Si", 0.5, 0.8333, 0.4284], ["Si", 0.5, 0.3333, 0.4284], ["Si", 0.6667, 0.6667, 0.4284], ["Si", 0.8333, 0.0, 0.4284], ["Si", 0.6667, 0.1667, 0.4284], ["Si", 0.8333, 0.5, 0.4284], ["Si", 0.0, 0.8333, 0.4284], ["Si", 0.0, 0.3333, 0.4284], ["C", 1.0, 0.5, 0.415], ["C", 0.1667, 0.8333, 0.415], ["C", 0.0, 0.0, 0.415], ["C", 0.1667, 0.3333, 0.415], ["C", 0.3333, 0.6667, 0.415], ["C", 0.3333, 0.1667, 0.415], ["C", 0.5, 0.5, 0.415], ["C", 0.6667, 0.8333, 0.415], ["C", 0.5, 1.0, 0.415], ["C", 0.6667, 0.3333, 0.415], ["C", 0.8333, 0.6667, 0.415], ["C", 0.8333, 0.1667, 0.415], ["Si", 1.0, 0.5, 0.3741], ["Si", 0.1667, 0.8333, 0.3741], ["Si", 0.0, 0.0, 0.3741], ["Si", 0.1667, 0.3333, 0.3741], ["Si", 0.3333, 0.6667, 0.3741], ["Si", 0.3333, 0.1667, 0.3741], ["Si", 0.5, 0.5, 0.3741], ["Si", 0.6667, 0.8333, 0.3741], ["Si", 0.5, 1.0, 0.3741], ["Si", 0.6667, 0.3333, 0.3741], ["Si", 0.8333, 0.6667, 0.3741], ["Si", 0.8333, 0.1667, 0.3741], ["C", 0.1667, 0.6667, 0.3605], ["C", 0.3333, 0.0, 0.3605], ["C", 0.1667, 0.1667, 0.3605], ["C", 0.3333, 0.5, 0.3605], ["C", 0.5, 0.8333, 0.3605], ["C", 0.5, 0.3333, 0.3605], ["C", 0.6667, 0.6667, 0.3605], ["C", 0.8333, 0.0, 0.3605], ["C", 0.6667, 0.1667, 0.3605], ["C", 0.8333, 0.5, 0.3605], ["C", 0.0, 0.8333, 0.3605], ["C", 0.0, 0.3333, 0.3605], ["H", 0.1667, 0.6667, 0.3374], ["H", 0.3333, 0.0, 0.3374], ["H", 0.1667, 0.1667, 0.3374], ["H", 0.3333, 0.5, 0.3374], ["H", 0.5, 0.8333, 0.3374], ["H", 0.5, 0.3333, 0.3374], ["H", 0.6667, 0.6667, 0.3374], ["H", 0.8333, 0.0, 0.3374], ["H", 0.6667, 0.1667, 0.3374], ["H", 0.8333, 0.5, 0.3374], ["H", 0.0, 0.8333, 0.3374], ["H", 0.0, 0.3333, 0.3374], ["Si", 0.9962, 0.4961, 0.9995], ["Si", 0.169, 0.8339, 0.9997], ["Si", 0.9983, 0.0012, 0.9997], ["Si", 0.1603, 0.3283, 0.9983], ["Si", 0.3305, 0.6703, 1.0], ["Si", 0.33, 0.1656, 0.0005], ["Si", 0.4973, 0.4989, 0.9991], ["Si", 0.6618, 0.8304, 0.0009], ["Si", 0.5005, 0.0009, 0.0026], ["Si", 0.6658, 0.3319, 0.0005], ["Si", 0.8309, 0.6665, 0.9984], ["Si", 0.8321, 0.1652, 0.0001], ["C", 0.1631, 0.6651, 0.0133], ["C", 0.3322, 0.0003, 0.0144], ["C", 0.164, 0.1663, 0.0137], ["C", 0.3291, 0.4991, 0.0116], ["C", 0.4976, 0.8321, 0.0149], ["C", 0.4988, 0.3337, 0.0134], ["C", 0.6645, 0.6644, 0.0133], ["C", 0.8302, 0.9976, 0.0134], ["C", 0.6681, 0.1674, 0.0141], ["C", 0.8316, 0.5009, 0.0132], ["C", 0.9995, 0.8333, 0.0119], ["C", 0.9981, 0.331, 0.0137], ["Si", 0.1661, 0.6663, 0.0541], ["Si", 0.3328, 1.0, 0.0547], ["Si", 0.166, 0.1669, 0.0542], ["Si", 0.3322, 0.4995, 0.0535], ["Si", 0.4995, 0.8328, 0.0549], ["Si", 0.5, 0.3338, 0.0541], ["Si", 0.6664, 0.6658, 0.0541], ["Si", 0.8329, 0.9998, 0.0542], ["Si", 0.6675, 0.1672, 0.0546], ["Si", 0.8331, 0.5006, 0.054], ["Si", 0.9999, 0.8332, 0.0536], ["Si", 1.0, 0.3329, 0.0541], ["C", 0.1667, 0.5, 0.0678], ["C", 0.3333, 0.8333, 0.0678], ["C", 0.1667, 1.0, 0.0678], ["C", 0.3333, 0.3333, 0.0678], ["C", 0.5, 0.6667, 0.0678], ["C", 0.5, 0.1667, 0.0678], ["C", 0.6667, 0.5, 0.0678], ["C", 0.8333, 0.8333, 0.0678], ["C", 0.6667, 1.0, 0.0678], ["C", 0.8333, 0.3333, 0.0678], ["C", 0.0, 0.6667, 0.0678], ["C", 0.0, 0.1667, 0.0678], ["Si", 0.1667, 0.5, 0.1087], ["Si", 0.3333, 0.8333, 0.1087], ["Si", 0.1667, 1.0, 0.1087], ["Si", 0.3333, 0.3333, 0.1087], ["Si", 0.5, 0.6667, 0.1087], ["Si", 0.5, 0.1667, 0.1087], ["Si", 0.6667, 0.5, 0.1087], ["Si", 0.8333, 0.8333, 0.1087], ["Si", 0.6667, 1.0, 0.1087], ["Si", 0.8333, 0.3333, 0.1087], ["Si", 0.0, 0.6667, 0.1087], ["Si", 0.0, 0.1667, 0.1087], ["C", 0.1667, 0.6667, 0.1223], ["C", 0.3333, 0.0, 0.1223], ["C", 0.1667, 0.1667, 0.1223], ["C", 0.3333, 0.5, 0.1223], ["C", 0.5, 0.8333, 0.1223], ["C", 0.5, 0.3333, 0.1223], ["C", 0.6667, 0.6667, 0.1223], ["C", 0.8333, 0.0, 0.1223], ["C", 0.6667, 0.1667, 0.1223], ["C", 0.8333, 0.5, 0.1223], ["C", 0.0, 0.8333, 0.1223], ["C", 0.0, 0.3333, 0.1223], ["Si", 0.1667, 0.6667, 0.163], ["Si", 0.3333, 0.0, 0.163], ["Si", 0.1667, 0.1667, 0.163], ["Si", 0.3333, 0.5, 0.163], ["Si", 0.5, 0.8333, 0.163], ["Si", 0.5, 0.3333, 0.163], ["Si", 0.6667, 0.6667, 0.163], ["Si", 0.8333, 0.0, 0.163], ["Si", 0.6667, 0.1667, 0.163], ["Si", 0.8333, 0.5, 0.163], ["Si", 0.0, 0.8333, 0.163], ["Si", 0.0, 0.3333, 0.163], ["C", 1.0, 0.5, 0.1765], ["C", 0.1667, 0.8333, 0.1765], ["C", 0.0, 0.0, 0.1765], ["C", 0.1667, 0.3333, 0.1765], ["C", 0.3333, 0.6667, 0.1765], ["C", 0.3333, 0.1667, 0.1765], ["C", 0.5, 0.5, 0.1765], ["C", 0.6667, 0.8333, 0.1765], ["C", 0.5, 1.0, 0.1765], ["C", 0.6667, 0.3333, 0.1765], ["C", 0.8333, 0.6667, 0.1765], ["C", 0.8333, 0.1667, 0.1765], ["Si", 1.0, 0.5, 0.2174], ["Si", 0.1667, 0.8333, 0.2174], ["Si", 0.0, 0.0, 0.2174], ["Si", 0.1667, 0.3333, 0.2174], ["Si", 0.3333, 0.6667, 0.2174], ["Si", 0.3333, 0.1667, 0.2174], ["Si", 0.5, 0.5, 0.2174], ["Si", 0.6667, 0.8333, 0.2174], ["Si", 0.5, 1.0, 0.2174], ["Si", 0.6667, 0.3333, 0.2174], ["Si", 0.8333, 0.6667, 0.2174], ["Si", 0.8333, 0.1667, 0.2174], ["C", 0.1667, 0.6667, 0.231], ["C", 0.3333, 0.0, 0.231], ["C", 0.1667, 0.1667, 0.231], ["C", 0.3333, 0.5, 0.231], ["C", 0.5, 0.8333, 0.231], ["C", 0.5, 0.3333, 0.231], ["C", 0.6667, 0.6667, 0.231], ["C", 0.8333, 0.0, 0.231], ["C", 0.6667, 0.1667, 0.231], ["C", 0.8333, 0.5, 0.231], ["C", 0.0, 0.8333, 0.231], ["C", 0.0, 0.3333, 0.231], ["H", 0.1667, 0.6667, 0.2541], ["H", 0.3333, 0.0, 0.2541], ["H", 0.1667, 0.1667, 0.2541], ["H", 0.3333, 0.5, 0.2541], ["H", 0.5, 0.8333, 0.2541], ["H", 0.5, 0.3333, 0.2541], ["H", 0.6667, 0.6667, 0.2541], ["H", 0.8333, 0.0, 0.2541], ["H", 0.6667, 0.1667, 0.2541], ["H", 0.8333, 0.5, 0.2541], ["H", 0.0, 0.8333, 0.2541], ["H", 0.0, 0.3333, 0.2541], ["Ta", 0.8996, 0.2482, 0.784], ["O", 0.8527, 0.6919, 0.6269], ["O", 0.2942, 0.8706, 0.7271], ["O", 0.5021, 0.0308, 0.6283], ["O", 0.897, 0.9747, 0.9137], ["Ta", 0.3165, 0.8427, 0.7645], ["Ta", 0.3581, 0.8855, 0.9399], ["O", 0.9833, 0.4783, 0.9652], ["O", 0.3311, 0.5173, 0.9183], ["O", 0.1429, 0.7436, 0.7838], ["O", 0.1568, 0.4032, 0.8616], ["O", 0.9006, 0.8386, 0.8365], ["Ta", 0.9635, 0.2697, 0.8727], ["O", 0.6737, 0.4378, 0.9175], ["O", 0.4165, 0.023, 0.7835], ["O", 0.9769, 0.2476, 0.7203], ["Ta", 0.7765, 0.0859, 0.7116], ["O", 0.8786, 0.0601, 0.6765], ["O", 0.4221, 0.068, 0.859], ["O", 0.3687, 0.2634, 0.8157], ["O", 0.8979, 0.7348, 0.6803], ["O", 0.1538, 0.1756, 0.7511], ["O", 0.6866, 0.3312, 0.6282], ["O", 0.3419, 0.696, 0.9645], ["O", 0.3382, 0.4422, 0.7638], ["Ta", 0.8465, 0.3211, 0.6546], ["O", 0.5907, 0.9141, 0.7123], ["O", 0.8833, 0.2432, 0.9122], ["O", 0.8358, 0.9543, 0.7298], ["O", 0.4059, 0.6804, 0.6806], ["O", 0.6647, 0.7208, 0.673], ["Ta", 0.9818, 0.1539, 0.9391], ["Ta", 0.4606, 0.7054, 0.7208], ["Ta", 0.0894, 0.2016, 0.6621], ["O", 0.4329, 0.7582, 0.7605], ["Ta", 0.4584, 0.4274, 0.7893], ["O", 0.5733, 0.6188, 0.7231], ["Ta", 0.3022, 0.4023, 0.8876], ["O", 0.9071, 0.0771, 0.783], ["O", 0.4651, 0.8168, 0.9183], ["Sc", 0.6601, 0.6242, 0.8485], ["O", 0.8379, 0.1877, 0.625], ["Sc", 0.7179, 0.3586, 0.7506], ["O", 0.6297, 0.6676, 0.9151], ["O", 0.8392, 0.1644, 0.9641], ["Sc", 0.8389, 0.383, 0.9354], ["O", 0.0715, 0.3767, 0.7686], ["O", 0.6412, 0.8116, 0.9659], ["Sc", 0.4935, 0.1847, 0.6537], ["Sc", 0.8601, 0.8775, 0.6569], ["Ta", 0.9378, 0.9393, 0.876], ["O", 0.6739, 0.4552, 0.8447], ["Ta", 0.8058, 0.4045, 0.831], ["O", 0.9522, 0.6063, 0.8271], ["Ta", 0.9996, 0.6719, 0.6525], ["O", 0.1367, 0.0272, 0.8761], ["O", 0.8369, 0.7331, 0.8838], ["O", 0.0174, 0.3347, 0.6673], ["O", 0.584, 0.5996, 0.8074], ["Ta", 0.1708, 0.3497, 0.7328], ["O", 0.9928, 0.5106, 0.6262], ["Ta", 0.5036, 0.6788, 0.6473], ["O", 0.3543, 0.6812, 0.6247], ["Ta", 0.0268, 0.797, 0.8124], ["O", 0.3462, 0.1801, 0.6278], ["Ta", 0.7057, 0.5815, 0.6978], ["O", 0.4581, 0.5185, 0.8641], ["O", 0.4939, 0.5, 0.9632], ["O", 0.1956, 0.8411, 0.9646], ["O", 0.2346, 0.8722, 0.9062], ["O", 0.1737, 0.3157, 0.6276], ["O", 0.1006, 0.2393, 0.9026], ["O", 0.0832, 0.9235, 0.73], ["O", 0.158, 0.7702, 0.6779], ["O", 0.9935, 0.0171, 0.9647], ["O", 0.5495, 0.3559, 0.7672], ["O", 0.3303, 0.1713, 0.9659], ["O", 0.5007, 0.9963, 0.9675], ["O", 0.945, 0.5885, 0.9173], ["O", 0.495, 0.5196, 0.6272], ["O", 0.2143, 0.2951, 0.693], ["O", 0.3784, 0.0916, 0.6892], ["O", 0.9129, 0.2806, 0.8249], ["Ta", 0.8033, 0.6339, 0.9219], ["O", 0.8825, 0.4952, 0.6737], ["O", 0.8249, 0.671, 0.9628], ["Ta", 0.5015, 0.6812, 0.9387], ["O", 0.9465, 0.8355, 0.7801], ["O", 0.5916, 0.4136, 0.68], ["O", 0.7525, 0.1808, 0.7489], ["O", 0.1344, 0.303, 0.9628], ["O", 0.6657, 0.8386, 0.6262], ["Sc", 0.4891, 0.3061, 0.9415], ["Ta", 0.4172, 0.1168, 0.8191], ["O", 0.7188, 0.194, 0.6839], ["O", 0.2059, 0.9541, 0.8223], ["O", 0.6179, 0.2162, 0.8203], ["Ta", 0.3211, 0.061, 0.8918], ["O", 0.3647, 0.2646, 0.9007], ["O", 0.9929, 0.0235, 0.6263], ["O", 0.2607, 0.5499, 0.7231], ["O", 0.0976, 0.0187, 0.6738], ["O", 0.7868, 0.5342, 0.7285], ["O", 0.8261, 0.3947, 0.7871], ["Ta", 0.9857, 0.9913, 0.7546], ["O", 0.8595, 0.3726, 0.8687], ["Ta", 0.1961, 0.9435, 0.6969], ["O", 0.8844, 0.0735, 0.8607], ["O", 0.1402, 0.8082, 0.6248], ["O", 0.6637, 0.3241, 0.9652], ["O", 0.4515, 0.0962, 0.923]]}, "structure_after_r2scan": {"lattice_angstrom": [[9.228, 5.328, 0.0], [-9.228, 5.328, 0.0], [0.0, 0.0, 46.334]], "sites_fractional": [["Si", 0.0026, 0.5015, 0.5905], ["Si", 0.166, 0.834, 0.5902], ["Si", 0.0019, 0.006, 0.5911], ["Si", 0.1685, 0.3309, 0.5919], ["Si", 0.3364, 0.6696, 0.59], ["Si", 0.3334, 0.1672, 0.5927], ["Si", 0.4996, 0.4997, 0.591], ["Si", 0.668, 0.8379, 0.5902], ["Si", 0.4999, 0.0057, 0.5935], ["Si", 0.6712, 0.3327, 0.5924], ["Si", 0.8378, 0.6719, 0.5911], ["Si", 0.8322, 0.1683, 0.5901], ["C", 0.1684, 0.6673, 0.5775], ["C", 0.3327, 0.001, 0.5783], ["C", 0.1689, 0.1679, 0.5776], ["C", 0.333, 0.4994, 0.5779], ["C", 0.5018, 0.8386, 0.578], ["C", 0.5032, 0.3343, 0.5792], ["C", 0.668, 0.6684, 0.5784], ["C", 0.8341, 0.0024, 0.5776], ["C", 0.6667, 0.1677, 0.5774], ["C", 0.8351, 0.5025, 0.5784], ["C", 0.0009, 0.8381, 0.5774], ["C", 0.0028, 0.3348, 0.5782], ["Si", 0.167, 0.6665, 0.5368], ["Si", 0.3333, 0.0003, 0.5376], ["Si", 0.1672, 0.1665, 0.5372], ["Si", 0.3328, 0.4992, 0.5371], ["Si", 0.5005, 0.8351, 0.5372], ["Si", 0.5007, 0.3332, 0.5377], ["Si", 0.667, 0.6667, 0.5372], ["Si", 0.8331, 0.0002, 0.5369], ["Si", 0.666, 0.1665, 0.5372], ["Si", 0.8331, 0.5, 0.5373], ["Si", 0.0002, 0.8346, 0.537], ["Si", 0.0008, 0.3337, 0.5372], ["C", 0.1667, 0.5, 0.5236], ["C", 0.3333, 0.8333, 0.5236], ["C", 0.1667, 1.0, 0.5236], ["C", 0.3333, 0.3333, 0.5236], ["C", 0.5, 0.6667, 0.5236], ["C", 0.5, 0.1667, 0.5236], ["C", 0.6667, 0.5, 0.5236], ["C", 0.8333, 0.8333, 0.5236], ["C", 0.6667, 1.0, 0.5236], ["C", 0.8333, 0.3333, 0.5236], ["C", 0.0, 0.6667, 0.5236], ["C", 0.0, 0.1667, 0.5236], ["Si", 0.1667, 0.5, 0.4828], ["Si", 0.3333, 0.8333, 0.4828], ["Si", 0.1667, 1.0, 0.4828], ["Si", 0.3333, 0.3333, 0.4828], ["Si", 0.5, 0.6667, 0.4828], ["Si", 0.5, 0.1667, 0.4828], ["Si", 0.6667, 0.5, 0.4828], ["Si", 0.8333, 0.8333, 0.4828], ["Si", 0.6667, 1.0, 0.4828], ["Si", 0.8333, 0.3333, 0.4828], ["Si", 0.0, 0.6667, 0.4828], ["Si", 0.0, 0.1667, 0.4828], ["C", 0.1667, 0.6667, 0.4692], ["C", 0.3333, 0.0, 0.4692], ["C", 0.1667, 0.1667, 0.4692], ["C", 0.3333, 0.5, 0.4692], ["C", 0.5, 0.8333, 0.4692], ["C", 0.5, 0.3333, 0.4692], ["C", 0.6667, 0.6667, 0.4692], ["C", 0.8333, 0.0, 0.4692], ["C", 0.6667, 0.1667, 0.4692], ["C", 0.8333, 0.5, 0.4692], ["C", 0.0, 0.8333, 0.4692], ["C", 0.0, 0.3333, 0.4692], ["Si", 0.1667, 0.6667, 0.4284], ["Si", 0.3333, 0.0, 0.4284], ["Si", 0.1667, 0.1667, 0.4284], ["Si", 0.3333, 0.5, 0.4284], ["Si", 0.5, 0.8333, 0.4284], ["Si", 0.5, 0.3333, 0.4284], ["Si", 0.6667, 0.6667, 0.4284], ["Si", 0.8333, 0.0, 0.4284], ["Si", 0.6667, 0.1667, 0.4284], ["Si", 0.8333, 0.5, 0.4284], ["Si", 0.0, 0.8333, 0.4284], ["Si", 0.0, 0.3333, 0.4284], ["C", 1.0, 0.5, 0.415], ["C", 0.1667, 0.8333, 0.415], ["C", 0.0, 0.0, 0.415], ["C", 0.1667, 0.3333, 0.415], ["C", 0.3333, 0.6667, 0.415], ["C", 0.3333, 0.1667, 0.415], ["C", 0.5, 0.5, 0.415], ["C", 0.6667, 0.8333, 0.415], ["C", 0.5, 1.0, 0.415], ["C", 0.6667, 0.3333, 0.415], ["C", 0.8333, 0.6667, 0.415], ["C", 0.8333, 0.1667, 0.415], ["Si", 1.0, 0.5, 0.3741], ["Si", 0.1667, 0.8333, 0.3741], ["Si", 0.0, 0.0, 0.3741], ["Si", 0.1667, 0.3333, 0.3741], ["Si", 0.3333, 0.6667, 0.3741], ["Si", 0.3333, 0.1667, 0.3741], ["Si", 0.5, 0.5, 0.3741], ["Si", 0.6667, 0.8333, 0.3741], ["Si", 0.5, 1.0, 0.3741], ["Si", 0.6667, 0.3333, 0.3741], ["Si", 0.8333, 0.6667, 0.3741], ["Si", 0.8333, 0.1667, 0.3741], ["C", 0.1667, 0.6667, 0.3605], ["C", 0.3333, 0.0, 0.3605], ["C", 0.1667, 0.1667, 0.3605], ["C", 0.3333, 0.5, 0.3605], ["C", 0.5, 0.8333, 0.3605], ["C", 0.5, 0.3333, 0.3605], ["C", 0.6667, 0.6667, 0.3605], ["C", 0.8333, 0.0, 0.3605], ["C", 0.6667, 0.1667, 0.3605], ["C", 0.8333, 0.5, 0.3605], ["C", 0.0, 0.8333, 0.3605], ["C", 0.0, 0.3333, 0.3605], ["H", 0.1667, 0.6667, 0.3374], ["H", 0.3333, 0.0, 0.3374], ["H", 0.1667, 0.1667, 0.3374], ["H", 0.3333, 0.5, 0.3374], ["H", 0.5, 0.8333, 0.3374], ["H", 0.5, 0.3333, 0.3374], ["H", 0.6667, 0.6667, 0.3374], ["H", 0.8333, 0.0, 0.3374], ["H", 0.6667, 0.1667, 0.3374], ["H", 0.8333, 0.5, 0.3374], ["H", 0.0, 0.8333, 0.3374], ["H", 0.0, 0.3333, 0.3374], ["Si", 0.9961, 0.4945, 0.9997], ["Si", 0.1689, 0.8323, 0.9999], ["Si", 0.9983, 0.999, 0.0004], ["Si", 0.1606, 0.3267, 0.9989], ["Si", 0.3303, 0.6683, 0.0003], ["Si", 0.3305, 0.1645, 0.0006], ["Si", 0.4977, 0.4978, 0.9993], ["Si", 0.6618, 0.829, 0.0012], ["Si", 0.5, 0.9988, 0.0025], ["Si", 0.6663, 0.3301, 0.0005], ["Si", 0.8311, 0.6647, 0.9987], ["Si", 0.8326, 0.1631, 0.0003], ["C", 0.1629, 0.6634, 0.0133], ["C", 0.3323, 0.9992, 0.0144], ["C", 0.1646, 0.1649, 0.0139], ["C", 0.3293, 0.4976, 0.0117], ["C", 0.4976, 0.831, 0.0149], ["C", 0.4994, 0.3326, 0.0133], ["C", 0.665, 0.6635, 0.0134], ["C", 0.8301, 0.996, 0.0136], ["C", 0.668, 0.1654, 0.014], ["C", 0.8317, 0.4993, 0.0131], ["C", 0.9996, 0.8316, 0.012], ["C", 0.9984, 0.3298, 0.0137], ["Si", 0.1659, 0.6659, 0.0541], ["Si", 0.3328, 0.9998, 0.0546], ["Si", 0.1662, 0.1666, 0.0543], ["Si", 0.3321, 0.4992, 0.0536], ["Si", 0.4994, 0.8326, 0.0549], ["Si", 0.5002, 0.3337, 0.0541], ["Si", 0.6664, 0.6655, 0.0541], ["Si", 0.8327, 0.9994, 0.0543], ["Si", 0.6674, 0.1667, 0.0546], ["Si", 0.8329, 0.5001, 0.054], ["Si", 1.0, 0.8328, 0.0537], ["Si", 0.9999, 0.3325, 0.0542], ["C", 0.1667, 0.5, 0.0678], ["C", 0.3333, 0.8333, 0.0678], ["C", 0.1667, 1.0, 0.0678], ["C", 0.3333, 0.3333, 0.0678], ["C", 0.5, 0.6667, 0.0678], ["C", 0.5, 0.1667, 0.0678], ["C", 0.6667, 0.5, 0.0678], ["C", 0.8333, 0.8333, 0.0678], ["C", 0.6667, 1.0, 0.0678], ["C", 0.8333, 0.3333, 0.0678], ["C", 0.0, 0.6667, 0.0678], ["C", 0.0, 0.1667, 0.0678], ["Si", 0.1667, 0.5, 0.1087], ["Si", 0.3333, 0.8333, 0.1087], ["Si", 0.1667, 1.0, 0.1087], ["Si", 0.3333, 0.3333, 0.1087], ["Si", 0.5, 0.6667, 0.1087], ["Si", 0.5, 0.1667, 0.1087], ["Si", 0.6667, 0.5, 0.1087], ["Si", 0.8333, 0.8333, 0.1087], ["Si", 0.6667, 1.0, 0.1087], ["Si", 0.8333, 0.3333, 0.1087], ["Si", 0.0, 0.6667, 0.1087], ["Si", 0.0, 0.1667, 0.1087], ["C", 0.1667, 0.6667, 0.1223], ["C", 0.3333, 0.0, 0.1223], ["C", 0.1667, 0.1667, 0.1223], ["C", 0.3333, 0.5, 0.1223], ["C", 0.5, 0.8333, 0.1223], ["C", 0.5, 0.3333, 0.1223], ["C", 0.6667, 0.6667, 0.1223], ["C", 0.8333, 0.0, 0.1223], ["C", 0.6667, 0.1667, 0.1223], ["C", 0.8333, 0.5, 0.1223], ["C", 0.0, 0.8333, 0.1223], ["C", 0.0, 0.3333, 0.1223], ["Si", 0.1667, 0.6667, 0.163], ["Si", 0.3333, 0.0, 0.163], ["Si", 0.1667, 0.1667, 0.163], ["Si", 0.3333, 0.5, 0.163], ["Si", 0.5, 0.8333, 0.163], ["Si", 0.5, 0.3333, 0.163], ["Si", 0.6667, 0.6667, 0.163], ["Si", 0.8333, 0.0, 0.163], ["Si", 0.6667, 0.1667, 0.163], ["Si", 0.8333, 0.5, 0.163], ["Si", 0.0, 0.8333, 0.163], ["Si", 0.0, 0.3333, 0.163], ["C", 1.0, 0.5, 0.1765], ["C", 0.1667, 0.8333, 0.1765], ["C", 0.0, 0.0, 0.1765], ["C", 0.1667, 0.3333, 0.1765], ["C", 0.3333, 0.6667, 0.1765], ["C", 0.3333, 0.1667, 0.1765], ["C", 0.5, 0.5, 0.1765], ["C", 0.6667, 0.8333, 0.1765], ["C", 0.5, 1.0, 0.1765], ["C", 0.6667, 0.3333, 0.1765], ["C", 0.8333, 0.6667, 0.1765], ["C", 0.8333, 0.1667, 0.1765], ["Si", 1.0, 0.5, 0.2174], ["Si", 0.1667, 0.8333, 0.2174], ["Si", 0.0, 0.0, 0.2174], ["Si", 0.1667, 0.3333, 0.2174], ["Si", 0.3333, 0.6667, 0.2174], ["Si", 0.3333, 0.1667, 0.2174], ["Si", 0.5, 0.5, 0.2174], ["Si", 0.6667, 0.8333, 0.2174], ["Si", 0.5, 1.0, 0.2174], ["Si", 0.6667, 0.3333, 0.2174], ["Si", 0.8333, 0.6667, 0.2174], ["Si", 0.8333, 0.1667, 0.2174], ["C", 0.1667, 0.6667, 0.231], ["C", 0.3333, 0.0, 0.231], ["C", 0.1667, 0.1667, 0.231], ["C", 0.3333, 0.5, 0.231], ["C", 0.5, 0.8333, 0.231], ["C", 0.5, 0.3333, 0.231], ["C", 0.6667, 0.6667, 0.231], ["C", 0.8333, 0.0, 0.231], ["C", 0.6667, 0.1667, 0.231], ["C", 0.8333, 0.5, 0.231], ["C", 0.0, 0.8333, 0.231], ["C", 0.0, 0.3333, 0.231], ["H", 0.1667, 0.6667, 0.2541], ["H", 0.3333, 0.0, 0.2541], ["H", 0.1667, 0.1667, 0.2541], ["H", 0.3333, 0.5, 0.2541], ["H", 0.5, 0.8333, 0.2541], ["H", 0.5, 0.3333, 0.2541], ["H", 0.6667, 0.6667, 0.2541], ["H", 0.8333, 0.0, 0.2541], ["H", 0.6667, 0.1667, 0.2541], ["H", 0.8333, 0.5, 0.2541], ["H", 0.0, 0.8333, 0.2541], ["H", 0.0, 0.3333, 0.2541], ["Ta", 0.9124, 0.2335, 0.784], ["O", 0.8567, 0.6876, 0.6269], ["O", 0.3014, 0.8581, 0.7267], ["O", 0.4995, 0.0258, 0.6279], ["O", 0.9135, 0.9673, 0.9135], ["Ta", 0.3275, 0.8249, 0.7636], ["Ta", 0.3569, 0.8772, 0.9405], ["O", 0.9836, 0.4753, 0.9652], ["O", 0.3381, 0.5113, 0.9174], ["O", 0.1566, 0.728, 0.7838], ["O", 0.1637, 0.3911, 0.8606], ["O", 0.921, 0.8324, 0.8356], ["Ta", 0.9708, 0.2594, 0.8728], ["O", 0.677, 0.4385, 0.9177], ["O", 0.4287, 0.0022, 0.7836], ["O", 0.9858, 0.2334, 0.7207], ["Ta", 0.7847, 0.0702, 0.7119], ["O", 0.8841, 0.0484, 0.6765], ["O", 0.4338, 0.0573, 0.8588], ["O", 0.3778, 0.2455, 0.8151], ["O", 0.9139, 0.7319, 0.6804], ["O", 0.1663, 0.1599, 0.751], ["O", 0.6848, 0.3231, 0.6281], ["O", 0.3408, 0.6913, 0.9646], ["O", 0.3541, 0.4231, 0.7623], ["Ta", 0.8441, 0.3091, 0.6549], ["O", 0.6014, 0.8979, 0.7122], ["O", 0.8873, 0.2359, 0.9123], ["O", 0.8454, 0.9397, 0.7298], ["O", 0.4168, 0.668, 0.6811], ["O", 0.6712, 0.6932, 0.6705], ["Ta", 0.9861, 0.1502, 0.9398], ["Ta", 0.4742, 0.6863, 0.7209], ["Ta", 0.0913, 0.1903, 0.6608], ["O", 0.4456, 0.7413, 0.7601], ["Ta", 0.4711, 0.4091, 0.7887], ["O", 0.5885, 0.6025, 0.7214], ["Ta", 0.3093, 0.3951, 0.8869], ["O", 0.9215, 0.0628, 0.7835], ["O", 0.4652, 0.8104, 0.9186], ["Sc", 0.6685, 0.6083, 0.8477], ["O", 0.8336, 0.178, 0.6253], ["Sc", 0.7287, 0.3395, 0.7499], ["O", 0.638, 0.6732, 0.9156], ["O", 0.8415, 0.1604, 0.9642], ["Sc", 0.8426, 0.3804, 0.9353], ["O", 0.0866, 0.3595, 0.7692], ["O", 0.6412, 0.8103, 0.9662], ["Sc", 0.4877, 0.1792, 0.6529], ["Sc", 0.8643, 0.865, 0.6567], ["Ta", 0.9451, 0.9298, 0.8755], ["O", 0.6787, 0.4365, 0.8437], ["Ta", 0.8142, 0.3888, 0.8303], ["O", 0.9563, 0.591, 0.8261], ["Ta", 0.0063, 0.6655, 0.6514], ["O", 0.1448, 0.0205, 0.8752], ["O", 0.8357, 0.7222, 0.8823], ["O", 0.0151, 0.3233, 0.6676], ["O", 0.5944, 0.5832, 0.8064], ["Ta", 0.1817, 0.3323, 0.7322], ["O", 0.9959, 0.5028, 0.6267], ["Ta", 0.5078, 0.6707, 0.6467], ["O", 0.3567, 0.6746, 0.6251], ["Ta", 0.0388, 0.7832, 0.8117], ["O", 0.338, 0.174, 0.6277], ["Ta", 0.7154, 0.5538, 0.694], ["O", 0.4701, 0.5094, 0.8642], ["O", 0.4939, 0.4991, 0.9633], ["O", 0.1951, 0.8386, 0.9647], ["O", 0.2397, 0.8668, 0.906], ["O", 0.1708, 0.3119, 0.6272], ["O", 0.1062, 0.2365, 0.9031], ["O", 0.0919, 0.9092, 0.7294], ["O", 0.1629, 0.7487, 0.6774], ["O", 0.994, 0.0125, 0.9652], ["O", 0.5629, 0.3339, 0.7679], ["O", 0.3322, 0.1712, 0.9659], ["O", 0.5001, 0.9939, 0.9674], ["O", 0.9491, 0.5872, 0.9173], ["O", 0.4939, 0.5103, 0.6268], ["O", 0.2184, 0.2813, 0.692], ["O", 0.3795, 0.0729, 0.6885], ["O", 0.922, 0.2668, 0.8249], ["Ta", 0.8077, 0.6334, 0.922], ["O", 0.8612, 0.4851, 0.672], ["O", 0.8259, 0.6666, 0.963], ["Ta", 0.5044, 0.6764, 0.939], ["O", 0.9573, 0.8188, 0.7793], ["O", 0.5799, 0.3834, 0.6792], ["O", 0.7621, 0.1609, 0.7495], ["O", 0.1354, 0.2997, 0.963], ["O", 0.6672, 0.8341, 0.6266], ["Sc", 0.4906, 0.2986, 0.9411], ["Ta", 0.4289, 0.1008, 0.8185], ["O", 0.7287, 0.1861, 0.6855], ["O", 0.2185, 0.9395, 0.8219], ["O", 0.6302, 0.2003, 0.8196], ["Ta", 0.329, 0.054, 0.8909], ["O", 0.3688, 0.2566, 0.9], ["O", 0.995, 0.0189, 0.6265], ["O", 0.2716, 0.533, 0.7234], ["O", 0.1034, 0.0075, 0.6732], ["O", 0.7862, 0.5105, 0.7269], ["O", 0.8391, 0.3795, 0.7862], ["Ta", 0.9959, 0.9767, 0.7544], ["O", 0.8694, 0.3651, 0.8683], ["Ta", 0.1981, 0.9246, 0.6957], ["O", 0.8892, 0.0627, 0.861], ["O", 0.1427, 0.8076, 0.6249], ["O", 0.6653, 0.3214, 0.9651], ["O", 0.4541, 0.0914, 0.923]]}, "definitions": "The barrier for holes is the channel's valence edge less the insulator's, and that for electrons is the insulator's conduction edge less the channel's. By our own rule, the glass's valence edge passes over one filled level for every 20 anions, which in oxides usually puts it 0.2 to 0.7 eV under the highest, and with nitrogen can put it further. Its conduction edge passes over up to as many empty levels that are spread over fewer than ten atoms.", "run_times": ["r²SCAN and HSE06 on the channel's crystal (8 atoms): 8 s on 16 vCPUs (Intel Xeon).", "melt, quench and vibrations of the glass with PET-MAD, 6 runs (99 atoms): 1,970 to 3,091 s each on 4 vCPUs (AMD EPYC).", "r²SCAN relaxation of the glass in the DFT code, 6 runs (99 atoms): 125 to 1,124 s each on 16 vCPUs (AMD EPYC, Intel Xeon).", "levels of the glass in the DFT code, once with HSE06 and twice with dielectric-dependent PBE0, 6 runs (99 atoms): 198 to 1,037 s each on 16 vCPUs (AMD EPYC, Intel Xeon).", "melt and quench of the insulator on the channel with PET-MAD, 10 runs (279 atoms): 1,355 to 2,240 s each on 16 vCPUs (AMD EPYC).", "r²SCAN relaxation of the stack in the DFT code, 10 runs (375 atoms): 198 to 651 s each on 16 vCPUs (AMD EPYC, Intel Xeon)."]}